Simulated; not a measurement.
{"formula": "Y3PdAl3", "space_group": "C2/m", "property": "electric field gradients and quadrupole couplings", "method": {"name": "r²SCAN", "program": "our DFT code", "known_error": "In our tests on 74 crystals, none a known magnet or with a U, 83 quadrupole couplings lay typically 10% from the measured ones, but small ones can be far off, and in four salts with nearly degenerate d orbitals Fe's Mössbauer splittings were mostly 1.6 to 3 times too large."}, "notes": ["The gradients are for atoms at rest. Vzz is the tensor's principal value of largest size. A coupling is the size of eQVzz/h, for the isotope's tabulated quadrupole moment Q (Stone, IAEA, INDC(NDS)-0833, 2021). A site's number counts its element's sites in the structure's order.", "The gradient at Pd is what is left of large parts that cancel. In our repeats of gradients over 0.3 × 10²¹ V/m² that passed our other checks, our DFT code's and VASP's sizes differed by over a quarter at 3 of 36 sites of Pd and 12 of 55 of Pt.", "The gradients are those of the magnetic state, whose order, uneven filling of the orbitals or slight distortion can give a site a gradient or an asymmetry that the structure's symmetry forbids. Where it makes a site's atoms differ, the largest is given. An NQR line leaves out the hyperfine field of that order, which would split it."], "caution": "Some of these results are doubtful; see the notes after them.", "structure": {"cell": {"a": 10.956, "b": 4.415, "c": 14.304, "beta": 110.43}, "sites": [["Y", "4i", 0.0226, 0, 0.3804], ["Y", "4i", 0.1029, 0, 0.9211], ["Y", "4i", 0.2433, 0, 0.2303], ["Pd", "4i", 0.2524, 0, 0.5934], ["Al", "4i", 0.3608, 0, 0.4606], ["Al", "4i", 0.3918, 0, 0.9225], ["Al", "4i", 0.4559, 0, 0.7598]], "relaxed_in": "r²SCAN", "starting_structure": "a calculated one from the Alexandria database"}, "values": {"sites": {"Y1": {"Vzz_1e21_V_per_m2": -2.63, "asymmetry": 0.28}, "Y2": {"Vzz_1e21_V_per_m2": 2.92, "asymmetry": 0.38}, "Y3": {"Vzz_1e21_V_per_m2": -2.71, "asymmetry": 0.65}, "Pd": {"Vzz_1e21_V_per_m2": -6.01, "asymmetry": 0.62, "isotope": "105Pd", "quadrupole_coupling_size_MHz": 95.8, "highest_NQR_line_MHz": 27.0}, "Al1": {"Vzz_1e21_V_per_m2": -2.2, "asymmetry": 0.52, "Vzz_axis": "along b", "isotope": "27Al", "quadrupole_coupling_size_MHz": 7.8, "highest_NQR_line_MHz": 2.23}, "Al2": {"Vzz_1e21_V_per_m2": 0.61, "asymmetry": 0.46, "Vzz_axis": "along c", "isotope": "27Al", "quadrupole_coupling_size_MHz": 2.18, "highest_NQR_line_MHz": 0.629}, "Al3": {"Vzz_1e21_V_per_m2": -0.41, "asymmetry": 0.32, "Vzz_axis": "along b", "isotope": "27Al", "quadrupole_coupling_size_MHz": 1.47, "highest_NQR_line_MHz": 0.431}}}, "ground_state": {"method": "r²SCAN", "program": "our DFT code", "energy_above_hull_meV_per_atom": 35, "magnetic_order": "ferromagnetic", "kind_of_order_is_decided_in_this_method": false}, "notes_on_the_results": {"notes": ["By Löwdin's projections, Al1's p orbital along the axis of Vzz holds 0.89 electrons, and the two across it 0.77 each on average; Al2's p orbital along the axis of Vzz holds 0.78 electrons, and the two across it 0.92 each on average; Al3's p orbital along the axis of Vzz holds 0.91 electrons, and the two across it 0.84 each on average. These counts move charge from anions to cations, so they compare only between sites with like neighbours, and to about 0.03 electron. In our tests an imbalance of under 0.2 electron followed the gradient poorly.", "At Y1, Y2, Y3 and Pd, a coarser mesh of k-points may change the gradient by up to a quarter, or by 0.04 × 10²¹ V/m² where it is small.", "The remaining notes are on the crystal's structure and ground state.", "The magnetic order is undecided, since the lowest states are too close to rank with confidence. DFT often gives a metal weak moments that the real one lacks, so this one's may not be real."]}, "run_times": {"this_property": ["Our DFT code, r²SCAN single point with electric field gradients, 2 runs (14 atoms, spin-polarised): 46 s (288 k-points) and 1.9 min (720 k-points) on 16 vCPUs (AMD EPYC).", "Our DFT code, r²SCAN single point (14 atoms, 288 k-points, spin-polarised): 55 s on 16 vCPUs (AMD EPYC).", "Together these used 57 vCPU-minutes."]}}